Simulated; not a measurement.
{"material": "Ge/GaAs on GaAs(110)", "family": "junctions between semiconductors of different families", "design": {"substrate": "GaAs", "face": "110", "first": "Ge", "second": "GaAs"}, "junction": "Ge/GaAs on GaAs(110)", "substrate": "GaAs", "face": "110", "method": "VASP. Each layer is strained to the substrate's lattice and relaxed in r²SCAN+rVV10. Its band edges are HSE06's, plus the shift that spin–orbit coupling gives the valence edge in r²SCAN. A superlattice of the two, relaxed in r²SCAN, lines them up. An alloy's conduction edge is the centre of its lowest unfolded valley.", "check_against_measurements": {"summary": "Against 14 measured junctions between families, the barrier for holes missed by 0.38 eV on average and by up to 0.75. Ten have germanium or its tin alloy as one side, six of them from one laboratory, and all ten steps came out too large in size. Only two join a III–V to a II–VI, and both came out about 0.2 eV too small. The other two, with silicon and copper chloride, came out 0.6 eV too small, and silicon-rich layers were left out of these rules after that was seen. Ten were measured on (001), where the offset depends on the interface's make-up, and all were calculated on (110). Barriers for electrons missed by 0.34 on average, their changes were no better than predicting none, and the gaps weren't scored.", "properties": {"barrier for holes": {"bar": "missed, with values 0.38 eV off on average against a bar of 0.34, though its error in a change is 0.17 where predicting no change has 0.49", "least_change_taken_as_resolved": "0.65 eV"}}, "failed": {"barrier for electrons": "an error in a change of 0.34 eV, against a bar of 0.17 and 0.33 for predicting no change"}}, "limits": "The atoms are at rest and the interfaces abrupt. Each layer is taken as coherent and uniform, whether or not it could be grown so. This method's gaps are mostly too small, by up to about 0.3 eV in cubic III–V compounds, 0.5 in cubic II–VI ones and 0.9 in ZnO, so it can close a narrow gap that is really open. Real interfaces between families mix and dope each other, which is left out.", "definition": "A barrier is the step in energy that a carrier meets in passing from the first layer into the second, as the mean of the superlattice's two interfaces. For electrons it is the second layer's conduction edge less the first's, and for holes the first layer's valence edge less the second's.", "barriers_eV": {"HSE06": {"electrons": 0.011, "holes": 0.595}, "HSE06 with spin–orbit coupling": {"electrons": 0.011, "holes": 0.583}}, "alignment_as_calculated": "of type I, with both carriers in the first layer, though its smaller barrier is near enough to zero for the method's error to change the type", "first_layer": {"material": "Ge", "cell": "four atoms", "unstrained_a_by_Vegards_law_A": 5.65, "mean_strain_in_plane_percent": 0.02, "strain_along_growth_axis_percent": 0.04, "mean_tensile_stress_in_plane_GPa": -0.0, "mean_bond_lengths_A": {"Ge–Ge": 2.447}, "band_gap_eV": {"HSE06": 0.806, "HSE06 with spin–orbit coupling": 0.711}, "HSE06_valleys_above_conduction_edge_eV": {"L": [0.0, 0.0, -0.0, -0.0], "Γ": [0.08], "Δ": [0.24, 0.24, 0.24], "X": [0.44, 0.44, 0.44]}, "r2SCAN_splitting_of_top_two_valence_bands_eV": 0.002, "structure_before_relaxing": {"cell_A": [[3.996, 0.0, 0.0], [0.0, 5.651, 0.0], [0.0, 0.0, 3.995]], "symbols": ["Ge", "Ge", "Ge", "Ge"], "positions_A": [[0.0, 0.0, 0.999], [0.0, 1.413, 2.996], [1.998, 2.826, 2.996], [1.998, 4.238, 0.999]]}, "structure_after_relaxing": {"cell_A": [[3.996, 0.0, 0.0], [0.0, 5.651, 0.0], [0.0, 0.0, 3.997]], "symbols": ["Ge", "Ge", "Ge", "Ge"], "positions_A": [[0.0, 0.0, 0.999], [-0.0, 1.413, 2.998], [1.998, 2.826, 2.998], [1.998, 4.238, 0.999]]}}, "second_layer": {"material": "GaAs", "cell": "four atoms", "unstrained_a_by_Vegards_law_A": 5.651, "mean_strain_in_plane_percent": 0.0, "strain_along_growth_axis_percent": -0.0, "mean_tensile_stress_in_plane_GPa": -0.0, "mean_bond_lengths_A": {"Ga–As": 2.447}, "band_gap_eV": {"HSE06": 1.412, "HSE06 with spin–orbit coupling": 1.304}, "HSE06_valleys_above_conduction_edge_eV": {"Γ": [-0.0], "L": [0.35, 0.35, 0.35, 0.35], "Δ": [0.62, 0.62, 0.62], "X": [0.65, 0.65, 0.65]}, "r2SCAN_splitting_of_top_two_valence_bands_eV": 0.0, "structure_before_relaxing": {"cell_A": [[3.996, 0.0, 0.0], [0.0, 5.651, 0.0], [0.0, 0.0, 3.996]], "symbols": ["Ga", "As", "Ga", "As"], "positions_A": [[0.0, 0.0, 0.999], [0.0, 1.413, 2.997], [1.998, 2.826, 2.997], [1.998, 4.238, 0.999]]}, "structure_after_relaxing": {"cell_A": [[3.996, 0.0, 0.0], [0.0, 5.651, 0.0], [0.0, 0.0, 3.996]], "symbols": ["Ga", "As", "Ga", "As"], "positions_A": [[0.0, 0.0, 0.999], [0.0, 1.413, 2.997], [1.998, 2.826, 2.997], [1.998, 4.238, 0.999]]}}, "superlattice_before_relaxing": {"cell_A": [[3.996, 0.0, 0.0], [0.0, 5.651, 0.0], [0.0, 0.0, 31.971]], "symbols": ["Ge", "Ge", "Ge", "Ge", "Ge", "Ge", "Ge", "Ge", "Ge", "Ge", "Ge", "Ge", "Ge", "Ge", "Ge", "Ge", "Ga", "As", "Ga", "As", "Ga", "As", "Ga", "As", "Ga", "As", "Ga", "As", "Ga", "As", "Ga", "As"], "positions_A": [[0.0, 0.0, 0.999], [0.0, 1.413, 2.998], [1.998, 2.826, 2.998], [1.998, 4.238, 0.999], [0.0, 0.0, 4.996], [0.0, 1.413, 6.994], [1.998, 2.826, 6.994], [1.998, 4.238, 4.996], [0.0, 0.0, 8.993], [0.0, 1.413, 10.991], [1.998, 2.826, 10.991], [1.998, 4.238, 8.993], [0.0, 0.0, 12.99], [0.0, 1.413, 14.988], [1.998, 2.826, 14.988], [1.998, 4.238, 12.99], [0.0, 0.0, 16.986], [0.0, 1.413, 18.984], [1.998, 2.826, 18.984], [1.998, 4.238, 16.986], [0.0, 0.0, 20.982], [0.0, 1.413, 22.98], [1.998, 2.826, 22.98], [1.998, 4.238, 20.982], [0.0, 0.0, 24.978], [0.0, 1.413, 26.976], [1.998, 2.826, 26.976], [1.998, 4.238, 24.978], [0.0, 0.0, 28.974], [0.0, 1.413, 30.972], [1.998, 2.826, 30.972], [1.998, 4.238, 28.974]]}, "superlattice_after_relaxing": {"cell_A": [[3.996, 0.0, 0.0], [0.0, 5.651, 0.0], [0.0, 0.0, 31.971]], "symbols": ["Ge", "Ge", "Ge", "Ge", "Ge", "Ge", "Ge", "Ge", "Ge", "Ge", "Ge", "Ge", "Ge", "Ge", "Ge", "Ge", "Ga", "As", "Ga", "As", "Ga", "As", "Ga", "As", "Ga", "As", "Ga", "As", "Ga", "As", "Ga", "As"], "positions_A": [[-0.0, 0.024, 1.029], [-0.0, 1.499, 2.989], [1.998, 2.912, 3.002], [1.998, 4.265, 0.97], [0.0, 0.074, 4.986], [0.0, 1.485, 6.987], [1.998, 2.899, 7.0], [1.998, 4.312, 5.003], [0.0, 0.073, 8.986], [0.0, 1.487, 10.983], [1.998, 2.9, 11.001], [1.998, 4.311, 8.999], [0.0, 0.086, 12.985], [0.0, 1.44, 15.017], [1.998, 2.85, 14.958], [1.998, 4.324, 12.998], [0.0, -0.023, 16.962], [0.0, 1.33, 19.001], [1.998, 2.74, 18.989], [1.998, 4.196, 17.01], [-0.0, -0.073, 20.997], [-0.0, 1.343, 22.989], [1.998, 2.754, 22.976], [1.998, 4.166, 20.979], [-0.0, -0.071, 24.983], [-0.0, 1.341, 26.98], [1.998, 2.753, 26.962], [1.998, 4.168, 24.97], [-0.0, -0.086, 28.97], [-0.0, 1.371, 30.949], [1.998, 2.803, 30.997], [1.998, 4.156, 28.957]]}, "run_times": ["r²SCAN+rVV10 relaxation of a strained layer in VASP, 2 runs (4 atoms): 31 to 121 s each on 16 vCPUs (AMD EPYC).", "r²SCAN and HSE06 levels of a strained layer in VASP, 2 runs (4 atoms): 118 to 413 s each on 16 vCPUs (AMD EPYC).", "r²SCAN levels of a strained layer, without and with spin–orbit coupling, in VASP, 2 runs (4 atoms): 30 to 45 s each on 16 vCPUs (AMD EPYC).", "r²SCAN relaxation of the superlattice in VASP (32 atoms): 771 s on 16 vCPUs (AMD EPYC)."]}